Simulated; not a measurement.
{"formula": "MgCdSn2As4", "space_group": "I-4", "property": "lattice thermal conductivity", "of": {"temperature_K": 600}, "method": {"name": "the phonons' Boltzmann equation with three-phonon, four-phonon and isotope scattering, and wave-like tunnelling between branches, on forces from r²SCAN+rVV10", "program": "The DFT code, phono3py 4.13 and FourPhonon 1.3, with our own scripts for the force constants", "known_error": "In our test of r²SCAN near 300 K on 44 crystals that are bonded in three dimensions, it lay typically 13% above single crystals' measured values and 50% above polycrystals', and one in ten was off by a factor of 2."}, "notes": ["Mg and Cd are ordered here on sites with like surroundings, over which a real sample may mix them at random. The conductivity is the ordered model's. Scattering by disorder is left out, so the disordered alloy's may be several times lower, above all where it mixes unlike masses.", "The conductivity is a mean over directions, for the perfect lattice as it is at 0 K, whether or not that survives to this temperature.", "The force constants were fitted to the forces in 178 randomly displaced supercells, with Born charges found by perturbation theory with r²SCAN.", "The strongest bonds set the cubic forces' share, which says little of a loosely held atom.", "The carriers' medians are weighted by the heat that each mode carries, and that of the free path needn't be the product of the other two. These medians follow whichever modes still carry the heat, so more scattering can raise them.", "Branches are counted from the lowest at each wavevector.", "The phonons' mesh has 1,210 wavevectors, and a listed mode's share of the heat is that of all its equivalent wavevectors together. The modes nearest Γ also stand for the longer waves that the mesh misses, so their shares, and those of the lowest frequencies, depend on the mesh. The four-phonon rates are sampled at random, so the lifetime and share of a mode that is scattered mostly that way can be far off.", "Tunnelling between branches is in the conductivity, and is left out of the shares of the heat and of the medians.", "The grains' walls are taken to scatter every phonon. The values by axis within one grain have the bulk crystal's tunnelling.", "An element's sites are numbered in the order in which the structure lists them.", "Wavevectors q are in the reciprocal axes of the conventional cell.", "The values leave out spin–orbit coupling."], "caution": "The crystal's structure or ground state is in some doubt; see the notes after the results.", "values": {"conductivity_W_per_m_K": 3.3, "conductivity_by_axis_W_per_m_K": {"a": 3.4, "b": 3.4, "c": 3.2}, "isotopically_pure_conductivity_W_per_m_K": 3.3, "conductivity_in_100_nm_grains_W_per_m_K": 1.8, "conductivity_by_axis_within_one_100_nm_grain_W_per_m_K": {"a": 1.8, "b": 1.8, "c": 1.6}, "frequency_below_which_heat_is_carried_in_100_nm_grains_cm-1": {"50%": 40, "90%": 100}, "percent_of_heat_by_the_lowest_three_branches_in_100_nm_grains": 67, "lattice_thermal_diffusivity_mm2_per_s": 2.2, "isochoric_heat_capacity_MJ_per_m3_K": 1.48, "heat_carriers": {"median_free_path_nm": 93, "median_speed_km_per_s": 2.1, "median_lifetime_ps": 40, "percent_of_heat_capacity_that_carries_half_the_heat": 0.48}, "frequency_below_which_heat_is_carried_cm-1": {"50%": 30, "90%": 77}, "percent_of_heat_by_frequency_cm-1": {"0 to 20": 32, "20 to 40": 40, "40 to 60": 13, "60 to 80": 6, "80 to 100": 4, "100 to 120": 2, "over 120": 3}, "percent_of_heat_by_branch": {"1": 31, "2": 31, "3": 20, "4": 2, "5": 3, "6": 2, "7 to 24": 12}, "modes_that_carry_the_most_heat": [{"branch": 3, "at": "q = (1/11, 0, 0)", "equivalent_wavevectors": 4, "frequency_cm-1": 19, "speed_km_per_s": 3.9, "lifetime_ps": 100, "percent_of_heat": 5.1}, {"branch": 2, "at": "q = (1/11, 0, 0)", "equivalent_wavevectors": 4, "frequency_cm-1": 13, "speed_km_per_s": 2.4, "lifetime_ps": 240, "percent_of_heat": 4.7}, {"branch": 1, "at": "q = (1/11, 0, 0)", "equivalent_wavevectors": 4, "frequency_cm-1": 12, "speed_km_per_s": 2.4, "lifetime_ps": 230, "percent_of_heat": 4.5}, {"branch": 3, "at": "q = (1/11, 0, 1/5)", "equivalent_wavevectors": 8, "frequency_cm-1": 32, "speed_km_per_s": 4.0, "lifetime_ps": 37, "percent_of_heat": 3.7}, {"branch": 2, "at": "q = (1/11, 0, 1/5)", "equivalent_wavevectors": 8, "frequency_cm-1": 19, "speed_km_per_s": 2.5, "lifetime_ps": 85, "percent_of_heat": 3.3}, {"branch": 3, "at": "q = (0, 0, 1/5)", "equivalent_wavevectors": 2, "frequency_cm-1": 22, "speed_km_per_s": 3.8, "lifetime_ps": 91, "percent_of_heat": 2.6}, {"branch": 2, "at": "q = (0, 0, 1/5)", "equivalent_wavevectors": 2, "frequency_cm-1": 14, "speed_km_per_s": 2.4, "lifetime_ps": 210, "percent_of_heat": 2.4}, {"branch": 1, "at": "q = (0, 0, 1/5)", "equivalent_wavevectors": 2, "frequency_cm-1": 14, "speed_km_per_s": 2.4, "lifetime_ps": 210, "percent_of_heat": 2.4}], "heat_capacity_weighted_anharmonic_linewidth_percent_of_frequency": 2.5, "cubic_forces_at_classical_thermal_displacements_percent_of_harmonic": 26, "four_phonon_percent_of_heat_carrying_phonons_scattering": 24, "tunnelling_percent_of_conductivity": 3}, "structure": {"cell": {"a": 6.094, "c": 11.909}, "sites": [["Mg", "2a", 0, 0, 0], ["Cd", "2c", 0, 0.5, 0.25], ["Sn", "2b", 0, 0, 0.5], ["Sn", "2d", 0, 0.5, 0.75], ["As", "8g", 0.2469, 0.2521, 0.8765]], "relaxed_in": "r²SCAN+rVV10", "starting_structure": "a calculated one from the Open Quantum Materials Database"}, "ground_state": {"method": "r²SCAN+rVV10", "program": "dft", "energy_above_hull_meV_per_atom": 0, "magnetic_order": "none"}, "notes_on_the_results": {"notes": ["The conductivity would be 34% higher without four-phonon scattering, and 1% lower in the relaxation-time approximation.", "Our own correction for the longest sound waves, which phono3py's mesh samples poorly, gives 15% of the conductivity.", "Tunnelling isn't calculated again for the mean values without four-phonon scattering, with one isotope of each element and in grains, but is held at 0.11 W/(m K).", "By the fitted force constants, the lowest optical mode at Γ is 51 cm⁻¹, moving the atoms mostly perpendicular to c, with 40% of its kinetic energy on As, 33% on Cd and 22% on Sn (19% on Sn1); and the lowest mode of the waves that double the cell, at q = (1/2, 1/2, 0), is 38 cm⁻¹, moving the atoms mostly perpendicular to c, with 42% of its kinetic energy on Cd, 35% on As and 23% on Sn (23% on Sn2). Under 40 cm⁻¹ the fit can be off by tens of cm⁻¹, and can hide a weak instability.", "A separate calculation of its harmonic spectrum, by frozen waves, found no imaginary mode at its own wavevectors.", "The remaining notes are on the crystal's structure and ground state.", "At its size, the gap in r²SCAN+rVV10 is typically 20 to 40% too narrow, by our tests, and can be under half the real one."]}, "run_times": {"this_property": ["Drawing of randomly displaced supercells: 2 s on 4 vCPUs (AMD EPYC).", "r²SCAN+rVV10 single point, 162 runs: from 9 s (40 atoms, 6 k-points) to 33 s (40 atoms, 12 k-points) on 16 vCPUs (AMD EPYC), summing to 37 min.", "r²SCAN+rVV10 single point, 20 runs (24 atoms, 9 k-points): 17 to 24 s each on 4 vCPUs (AMD EPYC), summing to 6.9 min.", "r²SCAN DFPT permittivity and Born charges with their ground state (8 atoms, 200 k-points, further k-points of its own for the field's response): 1.8 min on 16 vCPUs (AMD EPYC).", "phono3py and FourPhonon, phonon Boltzmann transport with three-phonon scattering and randomly sampled four-phonon processes, after a fit of force constants to given forces (8 atoms, 1,210 three-phonon q-points): 2.5 min on 16 vCPUs (Intel Xeon).", "Together these used 12 vCPU-hours."]}}